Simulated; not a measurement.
{"formula": "SrPd3Sn", "space_group": "Imma", "property": "relaxed structure and formation energy", "method": {"name": "r²SCAN", "program": "dft", "known_error": "On alloys and other crystals with few anions or none in our tests, it missed measured formation enthalpies by 0.05 eV per atom and volumes by 1.5% on average. Its competing phases and elements may have used any of our builds. Put on one zero, their energies agreed within 0.13 meV per atom in nine of ten, but about one magnetic run in fifty ended in another state."}, "notes": ["The values with spin–orbit coupling rest on a further run, with no atom moved. All the others leave it out.", "The hull is built from a list of measured and predicted phases of these elements, in the same method. Most of those were relaxed by a learned potential and then loosely by DFT, which in a few left the potential's cell as it was.", "In our tests the cohesive energies of 22 transition metals missed by 0.4 eV per atom on average, and a compound carries its elements' errors in proportion.", "The states at the Fermi level are averaged over about 0.1 eV.", "A label such as Pd1 counts that element's sites, in the structure's order.", "The formation energy is relative to fcc Sr (ferromagnetic in r²SCAN, unlike the real metal; the moments lower that metal by about 8 meV per Sr atom), fcc Pd (ferromagnetic in r²SCAN, unlike the real metal; the moments lower that metal by about 10 meV per Pd atom) and grey Sn.", "Our list of phases has no other structure of this formula, so none was compared.", "r²SCAN puts grey tin, the reference for Sn, about 0.1 eV per atom too far below white tin, the metal (against the real difference in Mehl et al., arXiv:2010.07168). So a metal's formation energy can be about 0.1 eV too high for each Sn atom, as our fit to measured intermetallics also finds, with a wide scatter. That changes its energy above the hull only where elemental Sn is a competing phase."], "structure": {"cell": {"a": 5.605, "b": 9.154, "c": 8.874}, "sites": [["Sr", "4e", 0, 0.25, 0.4613], ["Pd", "4e", 0, 0.25, 0.8474], ["Pd", "8g", 0.25, 0.5125, 0.25], ["Sn", "4a", 0, 0, 0]], "relaxed_in": "r²SCAN", "before_relaxation": {"source": "a guess, made by putting other elements into a known structure and scaling its cell", "space_group": "Imma", "cell": {"a": 5.714, "b": 9.412, "c": 8.702}, "sites": [["Sr", "4e", 0, 0.25, 0.4564], ["Pd", "4e", 0, 0.25, 0.8578], ["Pd", "8g", 0.25, 0.5262, 0.25], ["Sn", "4a", 0, 0, 0]]}}, "values": {"formation_energy_eV_per_atom": -0.604, "energy_above_hull_meV_per_atom": 72, "cohesive_energy_eV_per_atom": 4.08, "band_gap_eV": 0.0, "states_at_fermi_level_per_eV_per_atom": 0.44, "unenhanced_sommerfeld_coefficient_mJ_per_K2_per_mol_of_atoms": 1.03, "density_g_per_cm3": 7.67, "volume_Å3_per_atom": 22.76, "magnetic_order": "none", "formation_energy_with_spin_orbit_eV_per_atom": -0.599, "band_gap_with_spin_orbit_eV": 0.0, "states_at_fermi_level_with_spin_orbit_per_eV_per_atom": 0.44, "dimensions_of_bonding": 3, "is_polar": false, "nearest_neighbours_Å": {"Pd–Sn": 2.63, "Sr–Pd": 3.28}, "neighbours": {"Sr": "11 Pd at 3.28 to 3.64 Å and 4 Sn at 3.63 Å", "Pd1": "2 Sn at 2.66 Å, 6 Pd (4 at 2.73 and 2 at 3.29 Å) and 3 Sr (2 at 3.28 and 1 at 3.43 Å)", "Pd2": "2 Sn at 2.63 Å, 4 Pd (2 at 2.73 and 2 at 2.80 Å) and 4 Sr (2 at 3.35 and 2 at 3.64 Å)", "Sn": "6 Pd (4 at 2.63 and 2 at 2.66 Å) and 4 Sr at 3.63 Å"}, "lowest_mixture_of_other_formulas": [{"formula": "Sr2Pd9Sn3", "space_group": "Cmcm", "share_of_atoms": 0.56, "formation_energy_eV_per_atom": -0.64, "structure_is_by_analogy": true}, {"formula": "SrPd2Sn", "space_group": "Pnma", "share_of_atoms": 0.32, "formation_energy_eV_per_atom": -0.744, "structure_is_from": "Alexandria"}, {"formula": "SrPd2", "space_group": "Fd-3m", "share_of_atoms": 0.12, "formation_energy_eV_per_atom": -0.661, "structure_is_from": "the Materials Project"}], "energy_above_that_mixture_meV_per_atom": 72}, "notes_on_the_results": {"notes": ["DFT reaches this structure both by itself and after a learned potential has taken the relaxation's first steps. No distortion of lower symmetry was looked for, except any that an order of spins or orbitals brings, so the crystal may be unstable against one.", "No lower state came from starting with parallel or opposed spins."]}, "run_times": {"relaxation_and_ground_state": ["The learned potential PET-MAD, first guess at the structure, which DFT may not use (10 atoms): 12 s on 4 vCPUs (AMD EPYC).", "r²SCAN single point, 9 runs (10 atoms): from 12 s (192 k-points, light settings) to 29 s (160 k-points, spin-polarised, light settings) on 4 vCPUs (AMD EPYC), summing to 2.8 min.", "r²SCAN single point, 4 runs (20 atoms, spin-polarised, light settings): from 18 s (80 k-points) to 21 s (96 k-points) on 16 vCPUs (AMD EPYC), summing to 81 s.", "r²SCAN relaxation (10 atoms, 180 k-points, 5 steps): 11 s on 16 vCPUs (AMD EPYC).", "r²SCAN relaxation (10 atoms, 75 k-points, 5 steps): 15 s on 4 vCPUs (AMD EPYC).", "r²SCAN single point with band energies (10 atoms, 180 k-points, bands at 182 k-points): 17 s on 16 vCPUs (AMD EPYC).", "r²SCAN single point with density of states (10 atoms, 5×5×5 k-mesh, 10×10×10 k-mesh for the density of states): 10 s on 16 vCPUs (AMD EPYC).", "r²SCAN+SOC single point with density of states (10 atoms, 5×5×5 k-mesh, 10×10×10 k-mesh for the density of states): 46 s on 16 vCPUs (AMD EPYC).", "Together these used 57 vCPU-minutes."]}}